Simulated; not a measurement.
{"formula": "Zr2Pd3Zn2", "space_group": "C2/m", "property": "plasma frequency and Fermi velocity", "method": {"name": "r²SCAN", "program": "The DFT code and BoltzTraP2 26.3.1", "known_error": "In our tests on 28 metals, its plasma frequencies missed the measured ones by 13% in the median and were mostly too high, most of all in the magnets Fe and FeSn, at 1.7 and 2.6 times the measured."}, "notes": ["BoltzTraP2 interpolated the bands from 3682 irreducible k-points. The sums over the Fermi surface are at 300 K, without spin–orbit coupling. The plasma frequency is Drude's, unscreened. All electrons are taken to have one mean free path λ, which isn't calculated. Correlations that make electrons heavier are left out."], "values": {"plasma_frequency_eV": 3.55, "rms_fermi_velocity_1e5_m_per_s": 3.78, "resistivity_times_mean_free_path_1e-16_ohm_m2": 16.0, "lowest_plasma_frequency_eV": 3.19, "highest_plasma_frequency_eV": 3.77, "resistivity_times_mean_free_path_along_best_axis_1e-16_ohm_m2": 13.9, "resistivity_times_mean_free_path_along_worst_axis_1e-16_ohm_m2": 18.6}, "structure": {"cell": {"a": 8.992, "b": 4.268, "c": 6.413, "beta": 104.63}, "sites": [["Zr", "4i", 0.372, 0, 0.2078], ["Pd", "2a", 0, 0, 0], ["Pd", "4i", 0.3189, 0, 0.7704], ["Zn", "4i", 0.111, 0, 0.4181]], "relaxed_in": "r²SCAN", "starting_structure": "a calculated one from the Alexandria database"}, "ground_state": {"method": "r²SCAN", "program": "dft", "energy_above_hull_meV_per_atom": 74, "magnetic_order": "none"}, "notes_on_the_results": {"notes": ["The plasma frequency is 3.77 eV at 11° from c, 3.66 along b and 3.19 at 11° from the normal to the bc plane, with a root mean square of 3.55. On their own k-mesh, these sums have 0.58 states per eV and atom at the Fermi level.", "The resistivity times λ is 13.9 × 10⁻¹⁶ Ω m² at 10° from c, 16.1 along b and 18.6 at 10° from the normal to the bc plane, with a harmonic mean of 16.0."]}, "run_times": {"this_property": ["r²SCAN single point with band energies, 9 runs (7 atoms, 400 k-points): from 6 s (bands at 181 k-points) to 33 s (bands at 1,227 k-points) on 16 vCPUs, summing to 2.4 min.", "BoltzTraP2, band interpolation and Boltzmann transport, 3 runs (7 atoms, 4 bands): from 4 s (181 irreducible k-points) to 10 s (1,352 irreducible k-points) on 4 vCPUs (AMD EPYC), summing to 19 s.", "BoltzTraP2, band interpolation and Boltzmann transport (7 atoms, 4 bands, 3,682 irreducible k-points): 34 s on 32 vCPUs (AMD EPYC).", "Together these used 57 vCPU-minutes."]}}